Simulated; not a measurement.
{"formula": "RhAsSe", "space_group": "Pca2_1", "property": "orbital make-up of the electronic states", "method": {"name": "r²SCAN, with Löwdin's projections of the states", "program": "our DFT code", "known_error": "In our tests on 61 crystals, our DFT code and VASP agreed within 0.05 eV on a centre and 1 point on a share nine times in ten, but another choice of orbitals often changes a share by 10 to 60% of itself, and typically moves a centre by 0.1 eV, or by 0.3 for an early metal's d and 0.7 for a metal's p."}, "notes": ["Our DFT code projects the states on free atoms' orbitals, made orthogonal by Löwdin's method, and our own script averages over energy, so counts and shares are approximate.", "A shell's centre is the mean energy of the middle 80% of its filled states, over all its element's atoms, and its marks are the means around their 10% and 90% points. Its count includes its share of the bonds, so a formally empty shell has one too.", "Energies are from the valence-band top, and states are counted down to −12 eV, or −17 for As 4s, As 4p and Se 4p. A shell may have gaps between its marks, so its centre is a mean and needn't be a level. Weight in a distant band can pull a mark far out, and the centre too.", "The shares of the highest filled and the lowest empty state are means over any states that are degenerate with them. Those within 0.3 eV can differ, since a flatter band nearby can outweigh that state.", "The rest of the states lies in shells that aren't named, such as most elements' outer s, or in no orbital, as between the atoms. Most metals' empty p shells aren't projected on, so their neighbours' counts and shares take in part of that weight.", "These states are calculated without spin–orbit coupling, which would split Se 4p."], "structure": {"cell": {"a": 5.966, "b": 5.99, "c": 5.955}, "sites": [["Rh", "4a", 0.0066, 0.2428, 0], ["As", "4a", 0.1185, 0.1271, 0.3788], ["Se", "4a", 0.1166, 0.6361, 0.1133]], "relaxed_in": "r²SCAN", "starting_structure": "a calculated one from the Open Quantum Materials Database"}, "values": {"filled_shells": {"Rh 4d": {"electrons_per_atom": 8.2, "centre_eV": -2.45, "lower_mark_eV": -5.0, "upper_mark_eV": -1.0}, "As 4s": {"electrons_per_atom": 1.7, "centre_eV": -10.72, "lower_mark_eV": -13.3, "upper_mark_eV": -6.4}, "As 4p": {"electrons_per_atom": 3.2, "centre_eV": -3.33, "lower_mark_eV": -6.9, "upper_mark_eV": -0.7}, "Se 4p": {"electrons_per_atom": 4.3, "centre_eV": -3.61, "lower_mark_eV": -6.4, "upper_mark_eV": -0.8}}, "shares_within_0.3_eV_of_the_valence_band_top_percent": {"Se 4p": 41, "As 4p": 32, "Rh 4d": 22, "As 4s": 1, "the rest": 5}, "shares_within_0.3_eV_of_the_conduction_band_bottom_percent": {"Rh 4d": 51, "Se 4p": 19, "As 4p": 12, "As 4s": 10, "the rest": 8}, "shares_of_the_highest_filled_state_percent": {"Se 4p": 46, "As 4p": 34, "Rh 4d": 16, "the rest": 4}, "shares_of_the_lowest_empty_state_percent": {"Rh 4d": 63, "As 4s": 11, "Se 4p": 10, "As 4p": 5, "the rest": 11}}, "ground_state": {"method": "r²SCAN", "program": "our DFT code", "energy_above_hull_meV_per_atom": 0, "magnetic_order": "none"}, "notes_on_the_results": {"notes": ["The remaining notes are on the crystal's structure and ground state.", "At its size, the gap in r²SCAN is typically 20 to 40% too narrow, by our tests, and can be under half the real one."]}, "run_times": {"this_property": ["Our DFT code, r²SCAN single point with density of states (12 atoms, 5×5×5 k-mesh, 10×10×10 k-mesh for the density of states): 49 s on 16 vCPUs (AMD EPYC)."]}}